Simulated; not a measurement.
{"formula": "CaYAgSn", "space_group": "F-43m", "property": "relaxed structure and formation energy", "method": {"name": "r²SCAN", "program": "dft", "known_error": "On alloys and other crystals with few anions or none in our tests, it missed measured formation enthalpies by 0.05 eV per atom and volumes by 1.5% on average. Its competing phases and elements may have used any of our builds. Put on one zero, their energies agreed within 0.13 meV per atom in nine of ten, but about one magnetic run in fifty ended in another state."}, "notes": ["A learned potential took the relaxation's first steps, and DFT finished it. No distortion of lower symmetry was looked for, except any that an order of spins or orbitals brings, so the crystal may be unstable against one.", "The values with spin–orbit coupling rest on a further run, with no atom moved. All the others leave it out.", "The hull is built from a list of measured and predicted phases of these elements, in the same method. Most of those were relaxed by a learned potential and then loosely by DFT, which in a few left the potential's cell as it was.", "In our tests the cohesive energies of 22 transition metals missed by 0.4 eV per atom on average, and a compound carries its elements' errors in proportion.", "The states at the Fermi level are averaged over about 0.1 eV.", "Our list of phases has no other structure of this formula, so none was compared.", "r²SCAN puts grey tin, the reference for Sn, about 0.1 eV per atom too far below white tin, the metal (against the real difference in Mehl et al., arXiv:2010.07168). So a metal's formation energy can be about 0.1 eV too high for each Sn atom, as our fit to measured intermetallics also finds, with a wide scatter. That changes its energy above the hull only where elemental Sn is a competing phase."], "values": {"formation_energy_eV_per_atom": -0.59, "energy_above_hull_meV_per_atom": 50, "cohesive_energy_eV_per_atom": 3.67, "band_gap_eV": 0.0, "states_at_fermi_level_per_eV_per_atom": 0.39, "unenhanced_sommerfeld_coefficient_mJ_per_K2_per_mol_of_atoms": 0.92, "density_g_per_cm3": 5.75, "volume_Å3_per_atom": 25.68, "magnetic_order": "none", "formation_energy_with_spin_orbit_eV_per_atom": -0.591, "band_gap_with_spin_orbit_eV": 0.0, "states_at_fermi_level_with_spin_orbit_per_eV_per_atom": 0.38, "dimensions_of_bonding": 3, "is_polar": false, "nearest_neighbours_Å": {"Ca–Ag": 3.22, "Ca–Sn": 3.22, "Y–Ag": 3.22}, "neighbours": {"Ca": "4 Ag at 3.22 Å, 4 Sn at 3.22 Å and 6 Y at 3.72 Å", "Y": "4 Ag at 3.22 Å, 4 Sn at 3.22 Å and 6 Ca at 3.72 Å", "Ag": "4 Ca at 3.22 Å, 4 Y at 3.22 Å and 6 Sn at 3.72 Å", "Sn": "4 Ca at 3.22 Å, 4 Y at 3.22 Å and 6 Ag at 3.72 Å"}, "lowest_mixture_of_other_formulas": [{"formula": "Y5Sn3", "space_group": "P6_3/mcm", "share_of_atoms": 0.308, "formation_energy_eV_per_atom": -0.866, "structure_is_from": "the Materials Project"}, {"formula": "CaAg2", "space_group": "Imma", "share_of_atoms": 0.288, "formation_energy_eV_per_atom": -0.28, "structure_is_from": "the Materials Project"}, {"formula": "Ca2Sn", "space_group": "Pnma", "share_of_atoms": 0.231, "formation_energy_eV_per_atom": -0.766, "structure_is_from": "the Materials Project"}, {"formula": "YAgSn", "space_group": "P6_3mc", "share_of_atoms": 0.173, "formation_energy_eV_per_atom": -0.666, "structure_is_from": "the Materials Project"}], "energy_above_that_mixture_meV_per_atom": 50}, "structure": {"cell": {"a": 7.434}, "sites": [["Ca", "4a", 0, 0, 0], ["Y", "4b", 0.5, 0.5, 0.5], ["Ag", "4c", 0.25, 0.25, 0.25], ["Sn", "4d", 0.75, 0.75, 0.75]], "relaxed_in": "r²SCAN", "before_relaxation": {"source": "a calculated one from the Alexandria database", "space_group": "F-43m", "cell": {"a": 7.466}, "sites": [["Ca", "4a", 0, 0, 0], ["Y", "4b", 0.5, 0.5, 0.5], ["Ag", "4c", 0.25, 0.25, 0.25], ["Sn", "4d", 0.75, 0.75, 0.75]]}}, "notes_on_the_results": {"notes": ["The formation energy is relative to fcc Ca, hcp Y (ferromagnetic in r²SCAN, unlike the real metal; the moments lower that metal by about 40 meV per Y atom), fcc Ag and grey Sn.", "No lower state came from starting with parallel spins."]}, "run_times": {"relaxation_and_ground_state": ["The learned potential PET-MAD, first guess at the structure, which DFT may not use (4 atoms): 8 s on 4 vCPUs (AMD EPYC).", "r²SCAN single point, 4 runs (4 atoms): from 5 s (7×7×7 k-mesh, spin-polarised, light settings) to 8 s (5×5×5 k-mesh, spin-polarised) on 4 vCPUs (AMD EPYC), summing to 24 s.", "r²SCAN relaxation, 2 runs (4 atoms, 4 steps): 8 s (7×7×7 k-mesh) and 15 s (13×13×13 k-mesh) on 4 vCPUs (AMD EPYC).", "r²SCAN single point with band energies (4 atoms, 432 k-points, bands at 83 k-points): 13 s on 4 vCPUs (AMD EPYC).", "r²SCAN single point with density of states (4 atoms, 11×11×11 k-mesh): 11 s on 4 vCPUs (AMD EPYC).", "r²SCAN+SOC single point with density of states (4 atoms, 11×11×11 k-mesh): 10 s on 16 vCPUs (AMD EPYC).", "Together these used 7.9 vCPU-minutes."]}}